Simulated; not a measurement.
{"step": "Al(C2H5)F* → Al(C2H5)* + F*", "face": "IrAl(110)", "about": "Part of a network of reactions for the thermal atomic layer deposition of IrAl on itself. The slab was cut from the crystal at rev-vdW-DF2's lattice (a = 3.006 Å), and is 6.5 Å thick, with its lowest 50% of atoms held and Al and Ir outermost. In rev-vdW-DF2 it had the lowest surface energy, by only 1 to 3%, of 8 endings of 5 low-index faces that aren't polar, each in its smallest cell, at chemical potentials midway between those of the film's equilibria with its two neighbouring solids. In rev-vdW-DF2's tests of this slab with Cl, CO and an adatom, a finer k-mesh than the energies' moved an energy of adsorption by up to 0.04 eV (2.2%), a wider cell (where the site was the same) by 0.02 eV (1.0%), and more held layers by 0.08 eV (4.1%), where the percentages are of those energies' mean size.", "method": "Plane-wave PAW DFT in our DFT code. rev-vdW-DF2 made the structures and vibrations, from starts that learned potentials proposed, and r²SCAN+rVV10, optB88-vdW and RPBE are single points on those structures. optB88-vdW is close kin to rev-vdW-DF2, so their agreement shows little, and RPBE has no dispersion, so it binds large fragments too weakly. A star marks what is adsorbed. Each fragment is alone in its cell on a clean face, where a film that grows is crowded and rough. Energies are electronic, with no zero-point energy unless they say so. The slab is Al32Ir32, with its lowest 32 atoms held, in a cell of 1.02 nm² by 25 Å, with a dipole correction. Its k-mesh is 2×2 shifted for structures and 3×3 for energies, which are extrapolated from a Gaussian smearing of 0.2 eV. Each energy had a search for lower electronic states. rev-vdW-DF2's also tested for a magnet, and the other methods have spin only where it found one. Wavenumbers are with the slab held still, so by the reduced mass the stretch of a bond to one of its atoms is too low, by up to about half where that atom is much the lighter. Reactants and products are each at their lowest found, and apart, from runs that aren't among those timed here. Atoms count as bonded within 1.22 times the sum of their covalent radii plus 0.1 Å, and hollows of different stacking aren't told apart.", "search": "The learned potential PET-MAD began 18 scans and 40 guesses with the bonds half made, and refined the lowest, which it also tried at 24 other places. Another learned potential climbed from 32 copies of the lowest tops. DFT tried 4 of the lowest paths, and a lower one may exist. Moves between sites and conformers are taken to be faster than the step. One calculator jumped between all these structures, which is the likely cause of any warning on its trajectory's energy.", "known_errors": ["Against 15 barriers of small molecules on Ru, Rh, Ir and NiAl, derived from measurements (three are those of functionals that match molecular beams, one of them RPBE), the mean absolute error was 0.41 eV (46% of the mean size) in rev-vdW-DF2, 0.50 (55%) in r²SCAN+rVV10, 0.35 (39%) in optB88-vdW and 0.16 (18%) in RPBE. On average rev-vdW-DF2 put the 7 from the gas 0.56 eV (77%) too low, the 5 splittings on the surface 0.29 eV (31%) too low and the 3 recombinations 0.28 eV (22%) too high. In rev-vdW-DF2, 29 differences between them of over 0.2 eV (0.87 on average) were 58% off, and 86% had the right sign. So rev-vdW-DF2 missed our pass mark (0.2 eV and 25%, with differences under 50% off and 85% right in sign). RPBE met it. Trends between faces are barely tested. No measured case had a halogen, a precursor or a large ligand, or was on Mo or a silicide.", "In all 26 whole reactions that were checked against tabulated enthalpies (of metal halides, carbonyls and RuO₄), all four methods put the way from the gaseous precursor to the film too far uphill, by a mean 1.6 to 1.9 eV a molecule (47% to 57% of the mean size). Their spread doesn't show this error, and how it's shared among the steps is unknown.", "A random 162 steps were searched again on PET-MAD alone, about three times as hard and from another seed. In rev-vdW-DF2 its top was over 0.1 eV lower (about 14% of a typical barrier) in 24, and that much higher in 11. Only 10 of the lower ones were converged saddles that lead to the products, and those were at most 0.5 eV lower.", "As a test of the program alone, VASP made r²SCAN+rVV10 single points on the same structures for 1099 steps of smaller fragments without spin. Its barriers differed from our DFT code's by a mean 0.004 eV (0.6% of their mean size), and by at most 0.03."], "outcome": "The top is a saddle that was converged on DFT's forces, with a negative curvature along its mode. DFT relaxations from its two sides gave the structures before and after it. Those could stop at 0.05 eV/Å, so either may be a shelf and no true minimum.", "top_above_the_reactants_eV": {"rev-vdW-DF2": 0.9, "r²SCAN+rVV10": 1.04, "optB88-vdW": 0.87, "RPBE": 0.78, "range": "0.26 eV, 29% of their mean size (0.17 eV without RPBE)"}, "reaction_energy_eV": {"rev-vdW-DF2": 0.87, "r²SCAN+rVV10": 0.95, "optB88-vdW": 0.85, "RPBE": 0.69, "range": "0.26 eV, 31% of their mean size (0.10 eV without RPBE)", "signs": "agree"}, "rates": {"about": "By transition-state theory, at kT/h over the highest in free energy of the top and the two sides, with no tunnelling, diffusion or count of equivalent paths. Where two fragments meet, a constant is per site, and is to be multiplied by both coverages. The adsorbate's atoms vibrate harmonically on a rigid slab, with imaginary modes and those under 50 cm⁻¹ raised to that, which understates the entropy of what is loosely bound.", "°C": [200, 300, 400], "forward": {"rev-vdW-DF2_zero_point_change_to_the_top_eV": -0.02, "rev-vdW-DF2_prefactor_over_the_top_at_300_°C_per_s": "1.2e+13", "log10_rate_constant_per_s": {"rev-vdW-DF2": [3.7, 5.3, 6.5], "r²SCAN+rVV10": [2.1, 4.1, 5.4], "optB88-vdW": [4.0, 5.6, 6.7], "RPBE": [4.9, 6.4, 7.4], "range": [2.8, 2.3, 2.0], "range_without_RPBE": [1.9, 1.5, 1.3]}}, "backward": {"rev-vdW-DF2_zero_point_change_to_the_top_eV": -0.01, "rev-vdW-DF2_prefactor_over_the_top_at_300_°C_per_s": "2.2e+12", "log10_rate_constant_per_s": {"rev-vdW-DF2": [12.1, 12.1, 12.2], "r²SCAN+rVV10": [11.5, 11.7, 11.8], "optB88-vdW": [12.2, 12.3, 12.3], "RPBE": [11.4, 11.6, 11.7], "range": [0.8, 0.7, 0.6], "range_without_RPBE": [0.7, 0.6, 0.5]}}}, "in_rev-vdW-DF2": {"apart": {"Al(C2H5)F*": "Al to 2 Al and 2 Ir; F to 1 Al", "Al(C2H5)*": "Al to 2 Al and 2 Ir", "F*": "F to 1 Al"}, "along_the_path": {"before": {"eV_against_the_top_on_the_structures_mesh": -0.88, "parting_Al1–F9_Å": 1.83, "bonded": "Al to 2 Al and 2 Ir; F to 1 Al"}, "top": {"eV_against_the_top_on_the_structures_mesh": 0.0, "parting_Al1–F9_Å": 2.53, "bonded": "Al to 2 Al and 2 Ir; F to 1 Al"}, "after": {"eV_against_the_top_on_the_structures_mesh": -0.14, "parting_Al1–F9_Å": 3.67, "bonded": "Al to 2 Al and 2 Ir; F to 1 Al"}}, "at_the_top": {"bonds_to_the_slab_Å": {"Al1–Ir(s)": [2.39, 2.78], "Al1–Al(s)": [2.84, 3.17], "F9–Al(s)": [1.76]}, "own_bonds_Å": {"Al1–C2": 1.96, "C2–H3": 1.1, "C2–H4": 1.1, "C2–C5": 1.54, "C5–H6": 1.1, "C5–H7": 1.1, "C5–H8": 1.1}, "bader_charge_e": 0.34, "bader_charges_e": {"Al1": 1.91, "C2": -0.68, "H3": 0.01, "H4": 0.01, "C5": 0.03, "H6": -0.01, "H7": -0.02, "H8": -0.0, "F9": -0.91}, "work_function_eV": {"clean": 5.22, "with_it": 5.07}, "d_band_centre_of_the_bonded_atoms_when_clean_eV": -1.69, "largest_move_of_a_slab_atom_Å": 0.59, "wavenumbers_cm-1": "137i 23 54 75 97 124 145 203 220 296 469 584 631 895 930 982 1161 1204 1368 1388 1445 1454 2924 2927 2961 2987 2990", "structure_Å": "Al1 0.00 0.00 1.87; C2 -0.10 -0.44 3.77; H3 -1.04 0.00 4.15; H4 0.72 0.10 4.29; C5 -0.04 -1.95 4.06; H6 -0.84 -2.49 3.53; H7 0.91 -2.39 3.73; H8 -0.15 -2.16 5.13; F9 -0.22 2.49 2.23; Al(s) -1.83 0.74 -0.16; Al(s) 1.76 -1.80 -0.06; Ir(s) -0.87 -1.71 -0.14; Ir(s) 0.87 0.70 -0.24; Al(s) -0.05 3.06 0.58"}}, "run_times": ["a search for a fragment's poses with the learned potential PET-MAD (73 atoms): 482 s on 16 vCPUs (Intel Xeon).", "a search for a step's saddles with the learned potential PET-MAD (73 atoms): 1,058 s on 16 vCPUs (AMD EPYC).", "rev-vdW-DF2 search for a saddle and its ends in our DFT code, with the learned potential PET-MAD choosing the steps, 2 runs (73 atoms): 462 to 476 s each on 16 vCPUs (AMD EPYC).", "rev-vdW-DF2 relaxation of a slab in our DFT code (64 atoms): 18 s on 16 vCPUs (AMD EPYC).", "rev-vdW-DF2 single point on a slab in our DFT code, with a search for lower electronic states, 3 runs (64 to 73 atoms): 13 to 329 s each on 16 vCPUs (AMD EPYC).", "r²SCAN+rVV10 single point on a slab in our DFT code, with a search for lower electronic states, 2 runs (64 to 73 atoms): 79 to 141 s each on 16 vCPUs (AMD EPYC).", "optB88-vdW single point on a slab in our DFT code, with a search for lower electronic states, 2 runs (64 to 73 atoms): 30 to 36 s each on 16 vCPUs (AMD EPYC).", "RPBE single point on a slab in our DFT code, with a search for lower electronic states, 2 runs (64 to 73 atoms): 19 to 35 s each on 16 vCPUs (AMD EPYC).", "searches for saddles and their ends with a learned potential, and not DFT (73 atoms): 68 s on one shared H100.", "rev-vdW-DF2 force constants of an adsorbate by finite differences in our DFT code, 2 runs (73 atoms): 299 to 717 s each on 16 vCPUs (AMD EPYC)."]}